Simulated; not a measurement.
{"formula": "Sc4PdGa3", "space_group": "P4/mmm", "property": "relaxed structure and formation energy", "method": {"name": "r²SCAN", "program": "dft", "known_error": "On alloys and other crystals with few anions or none in our tests, it missed measured formation enthalpies by 0.05 eV per atom and volumes by 1.5% on average. Its competing phases and elements may have used one too. Put on one zero, their energies agreed within 0.13 meV per atom in nine of ten, but about one magnetic run in fifty ended in another state."}, "notes": ["A learned potential took the relaxation's first steps, and DFT finished it. No distortion of lower symmetry was looked for, except any that an order of spins or orbitals brings, so the crystal may be unstable against one.", "The hull is built from a list of measured and predicted phases of these elements, in the same method. Most of those were relaxed by a learned potential and then loosely by DFT, which in a few left the potential's cell as it was.", "In our tests the cohesive energies of 22 transition metals missed by 0.4 eV per atom on average, and a compound carries its elements' errors in proportion.", "The states at the Fermi level are averaged over about 0.1 eV.", "A label such as Sc1 counts that element's sites, in the structure's order.", "The formation energy is relative to hcp Sc (ferromagnetic in r²SCAN, unlike the real metal; the moments lower that metal by about 40 meV per Sc atom), fcc Pd (ferromagnetic in r²SCAN, unlike the real metal; the moments lower that metal by about 10 meV per Pd atom) and α-Ga.", "Our list of phases has no other structure of this formula, so none was compared."], "values": {"formation_energy_eV_per_atom": -0.714, "energy_above_hull_meV_per_atom": 25, "cohesive_energy_eV_per_atom": 4.3, "band_gap_eV": 0.0, "states_at_fermi_level_per_eV_per_atom": 0.38, "unenhanced_sommerfeld_coefficient_mJ_per_K2_per_mol_of_atoms": 0.89, "density_g_per_cm3": 5.57, "volume_Å3_per_atom": 18.47, "magnetic_order": "none", "dimensions_of_bonding": 3, "is_polar": false, "nearest_neighbours_Å": {"Sc–Pd": 2.85, "Sc–Ga": 2.89}, "neighbours": {"Sc1": "4 Pd at 2.85 Å, 4 Ga at 2.89 Å and 6 Sc (1 at 3.21 and 5 at 3.34 Å)", "Sc2": "8 Ga at 2.90 Å and 6 Sc (5 at 3.34 and 1 at 3.36 Å)", "Pd": "8 Sc at 2.85 Å, 2 Ga at 3.27 Å and 4 Pd at 3.34 Å", "Ga1": "8 Sc at 2.90 Å and 6 Ga (4 at 3.34 and 2 at 3.36 Å)", "Ga2": "8 Sc (4 at 2.89 and 4 at 2.90 Å), 1 Pd at 3.27 Å and 5 Ga (4 at 3.34 and 1 at 3.36 Å)"}, "lowest_mixture_of_other_formulas": [{"formula": "ScGa", "space_group": "Cmcm", "share_of_atoms": 0.667, "formation_energy_eV_per_atom": -0.683, "structure_is_from": "the Materials Project"}, {"formula": "Sc4Pd3Ga", "space_group": "R-3m", "share_of_atoms": 0.333, "formation_energy_eV_per_atom": -0.851, "structure_is_from": "Alexandria"}], "energy_above_that_mixture_meV_per_atom": 25}, "structure": {"cell": {"a": 3.339, "c": 13.253}, "sites": [["Sc", "2g", 0, 0, 0.1211], ["Sc", "2g", 0, 0, 0.3734], ["Pd", "1c", 0.5, 0.5, 0], ["Ga", "1d", 0.5, 0.5, 0.5], ["Ga", "2h", 0.5, 0.5, 0.2467]], "relaxed_in": "r²SCAN", "before_relaxation": {"source": "a calculated one from the Alexandria database", "space_group": "P4/mmm", "cell": {"a": 3.332, "c": 13.493}, "sites": [["Sc", "2g", 0, 0, 0.121], ["Sc", "2g", 0, 0, 0.3733], ["Pd", "1c", 0.5, 0.5, 0], ["Ga", "1d", 0.5, 0.5, 0.5], ["Ga", "2h", 0.5, 0.5, 0.2467]]}}, "notes_on_the_results": {"notes": ["The relaxed crystal is itself among the listed phases, one from Alexandria.", "No lower state came from starting with parallel or opposed spins."]}, "run_times": {"relaxation_and_ground_state": ["The learned potential PET-MAD, first guess at the structure, which DFT may not use (8 atoms): 13 s on 4 vCPUs (AMD EPYC).", "r²SCAN single point, 10 runs: from 8 s (8 atoms, 64 k-points, spin-polarised) to 36 s (16 atoms, 128 k-points, spin-polarised, light settings) on 4 vCPUs (AMD EPYC), summing to 3.1 min.", "r²SCAN single point (16 atoms, 128 k-points, spin-polarised, light settings): 17 s on 16 vCPUs (AMD EPYC).", "r²SCAN relaxation (8 atoms, 256 k-points, 5 steps): 20 s on 4 vCPUs (AMD EPYC).", "r²SCAN single point with band energies (8 atoms, 288 k-points, bands at 169 k-points): 10 s on 16 vCPUs (AMD EPYC).", "Together these used 22 vCPU-minutes."]}}